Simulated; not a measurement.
{"formula": "Na3CdSbSe4", "space_group": "P2_1/c", "property": "spin–orbit splittings at the band edges", "method": {"name": "r²SCAN with spin–orbit coupling", "program": "dft", "known_error": "In our tests on 11 semiconductors with no atom heavier than tellurium, r²SCAN's split-off energies were typically 5% under the measured ones (in Carrier and Wei, arXiv:cond-mat/0403409), while its gaps are usually too narrow, and its spin splittings have had only one test against measurement (Sakano et al., arXiv:1205.3005)."}, "notes": ["The bands, and so the gap, were made self-consistent with spin–orbit coupling, with no atom moved.", "The crystal has an inversion, which with time reversal keeps every level twofold, so no band's spins are split.", "Coordinates of k are in the reciprocal axes of the conventional cell.", "The remaining notes are on the crystal's structure and ground state.", "The gap in r²SCAN+rVV10 is typically 20 to 30% too narrow, by our tests."], "structure": {"cell": {"a": 7.293, "b": 15.947, "c": 8.28, "beta": 106.6}, "sites": [["Na", "4e", 0.1334, 0.155, 0.2788], ["Na", "4e", 0.2561, 0.564, 0.0638], ["Na", "4e", 0.2703, 0.5635, 0.5702], ["Cd", "4e", 0.3547, 0.7459, 0.8421], ["Sb", "4e", 0.2154, 0.148, 0.8024], ["Se", "4e", 0.0162, 0.0161, 0.757], ["Se", "4e", 0.1198, 0.7473, 0.0332], ["Se", "4e", 0.4277, 0.1087, 0.6055], ["Se", "4e", 0.4338, 0.1138, 0.1061]], "relaxed_in": "r²SCAN+rVV10", "starting_structure": "a measured one from the Crystallography Open Database"}, "values": {"r²SCAN_gap_without_the_coupling_eV": 2.21, "r²SCAN_gap_with_the_coupling_eV": 2.16, "valence_top_at": "near k = (0.15, 0, −0.3)", "conduction_bottom_at": "zone-boundary point k = (0.5, 0, 0)", "valence_spin_splitting_meV": 0, "valence_spin_splitting_coefficient_α_eV_Å": 0, "conduction_spin_splitting_meV": 0, "conduction_spin_splitting_coefficient_α_eV_Å": 0}, "ground_state": {"method": "r²SCAN+rVV10", "program": "dft", "energy_above_hull_meV_per_atom": 0, "magnetic_order": "none"}, "notes_on_the_results": {"notes": ["Without the coupling, neither edge is a threefold level that lies clear of the other bands, so no split-off energy is given."]}, "run_times": {"this_property": ["r²SCAN single point (36 atoms, 12 k-points): 72 s on 4 vCPUs (Intel Xeon).", "r²SCAN single point (36 atoms, 48 k-points): 24 s on 16 vCPUs (AMD EPYC).", "r²SCAN single point with band energies, 4 runs (36 atoms, 12 k-points): from 15 s (bands at 20 k-points) to 94 s (bands at 50 k-points) on 16 vCPUs, summing to 2.8 min.", "r²SCAN+SOC single point with band energies (36 atoms, 12 k-points, with a search for the band edges over many further k-points): 54 s on 16 vCPUs (AMD EPYC).", "Together these used 70 vCPU-minutes."]}}